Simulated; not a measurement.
{"title": "Diffusion of Si through β-W, as an interstitial", "series": ["Guests in β-W, between the sites", "Si in elemental metals, between the sites"], "method": "Plane-wave PAW DFT in our DFT code, in a neutral periodic cell of the ideal crystal, of fixed size, at 0 K, with no zero-point energy or spin–orbit coupling. The learned potential PET-OMat-S 1.0 proposed starting structures, and gives none of the values. r²SCAN relaxed them with quicker settings: a 2×2×2 k-mesh, a smearing of 0.2 eV, coarser grids, larger cores for a host's late metals, and plane waves that fade out around 390 eV. r²SCAN's energies are single points at those structures, on a 5×5×5 mesh (interpolated from a coarser one) with that cutoff at 390 eV and a search for lower electronic and magnetic states, and are extrapolated from a smearing of 0.1 eV to none. PBEsol, RPBE and optB86b-vdW gave single points on the coarse mesh, with spin only where r²SCAN has moments and with those structures stretched to each one's own lattice, and take r²SCAN's correction for the mesh.", "search": "The potential found 6 forms and tried 32 paths between them. r²SCAN then made 12 relaxations, screened the saddles that could matter by single points, and made 16 climbing-image elastic bands, from bent starts. No saddle's vibrations were calculated. The search lets the guest push out a host atom that stays near, but adds no other defect to the ideal crystal. This is diffusion through the perfect lattice, while in a real film grain boundaries are often much faster.", "definitions": "The migration barrier is the highest saddle of the lowest path found on which the guest can travel without end, over the defect's lowest form. The highest saddle over the guest's own element is the solution energy plus the barrier. The guest comes from diamond-cubic Si. A relaxation volume is by how much the defect would swell a free crystal, and directions are on the conventional cell's three axes.", "known_errors": "Against measurements, the main method's activation energies, by the lower of both routes, were 24% off on average (0.28 eV, and at worst 56% too low, for Ni in Zr) for 5 fast diffusers in Ti and Zr. Differences between guests in one host were off by 0.26 eV, which is 26% of their mean size, and 6 of the 6 over 0.3 eV had the right sign. That misses our mark for the values. The barrier wasn't checked apart from the other terms. In tests, a final mesh 1.6 times as dense moved 9 barriers by 0.01 eV on average (0.4% of their size, and 0.03 eV at most), and 21 vacancies' formation energies by 0.03 eV on average (1.4% of their size, and 0.13 eV at most). Cells of twice the size moved 14 barriers by 0.09 eV on average (3.0% of their size, and 0.39 eV at most), and 12 vacancies' formation energies by 0.07 eV on average (2.3% of their size, and 0.29 eV at most). VASP in our DFT code's place moved 7 barriers by 0.01 eV on average (0.3% of their size, and 0.02 eV at most), and 4 vacancies' formation energies by 0.01 eV on average (0.3% of their size, and 0.02 eV at most). The search can miss a lower path or form. Of 53 routes that a test searched again, twice as hard and with other potentials, 4 ended with a saddle or a resting form over 0.1 eV lower, and 2 with one that much higher, by up to 23% of the barrier. ", "host": {"name": "β-W", "structure": "A15 (the β phase)", "space_group": "Pm-3n (223)", "r²SCAN lattice constants, Å": [5.054, 5.054, 5.054], "r²SCAN bulk modulus, GPa": 314, "supercell": "128 sites, at least 14.29 Å from their images"}, "values": {"migration barrier, eV": {"r²SCAN": 0.21, "PBEsol": 0.25, "RPBE": 0.23, "optB86b-vdW": 0.25}, "solution energy, eV": {"r²SCAN": 5.31, "PBEsol": 5.02, "RPBE": 4.96, "optB86b-vdW": 5.03}, "highest saddle over the guest's own element, eV": {"r²SCAN": 5.53, "PBEsol": 5.27, "RPBE": 5.2, "optB86b-vdW": 5.28}, "highest saddle over the guest on a host's site, eV": {"r²SCAN": 5.38, "PBEsol": 5.32, "RPBE": 4.99, "optB86b-vdW": 5.09}, "directions": "That barrier is for travel in all three dimensions.", "agreement": "r²SCAN, PBEsol, RPBE and optB86b-vdW put the migration barrier from 0.21 to 0.25 eV, a spread of 19% of r²SCAN's value."}, "rates": {"about": "Each is log₁₀ of a rate in s⁻¹, as ν exp(−E/kT) with that functional's energy. ν is 2.4 THz, the frequency in a sine-shaped well of the limiting hop's r²SCAN height, length and mass. That leaves out the entropy and the number of equivalent hops, which can add two or more decades, and an error of 0.1 eV is 0.75 decades at 400 °C. Where the barrier is under a few kT, this law doesn't hold.", "one interstitial's passages over the highest saddle": {"100 °C": {"r²SCAN": 9.5, "PBEsol": 9.1, "RPBE": 9.2, "optB86b-vdW": 9.0}, "400 °C": {"r²SCAN": 10.8, "PBEsol": 10.5, "RPBE": 10.6, "optB86b-vdW": 10.5}, "800 °C": {"r²SCAN": 11.4, "PBEsol": 11.2, "RPBE": 11.3, "optB86b-vdW": 11.2}}}, "the lowest form, in r²SCAN": {"form": "The guest lies off the sites, 1.3 Å from the nearest. Empty or shared site: W (1.3 Å from the guest). An atom of W lies off the sites, 2.19 Å from the guest.", "guest's nearest atoms' distances, Å": {"W": [2.19, 2.3, 2.32, 2.4, 2.43, 2.77, 2.79]}, "guest's Bader charge, e": 0.0, "guest's Bader volume, Å³": 11.0, "guest's moment, μB": 0.0, "relaxation volume, Å³": 17.2, "atoms around the guest (x y z from it, Å)": "W -1.13 -1.87 -0.10; W -0.76 1.68 1.38; W 0.58 1.74 -1.42; W 1.95 0.27 1.37; W 1.78 -1.06 -1.27; W -0.77 -1.05 2.45; W -2.00 1.49 -1.25; W -0.77 -1.07 -2.53; W 1.75 -2.32 1.25"}, "the highest saddle, in r²SCAN": {"on a hop in which": "the guest moves 2.54 Å", "guest's nearest atoms' distances, Å": {"W": [2.19, 2.2, 2.35, 2.36, 2.49, 2.53]}, "guest's Bader charge, e": 0.09, "guest's Bader volume, Å³": 10.8, "guest's moment, μB": 0.0, "relaxation volume, Å³": 18.0, "atoms around the guest (x y z from it, Å)": "W -1.86 -0.41 -1.07; W 1.83 1.12 0.49; W 1.56 -1.69 0.46; W -1.53 -0.39 1.75; W 1.28 -0.35 -2.11; W -1.25 2.16 0.42; W 0.00 2.13 -2.06; W -1.26 -2.84 0.40; W 1.28 -0.34 2.92"}, "path": {"about": "Energies here are r²SCAN's with the quicker settings, over form A, which is the lowest with the final ones. These hops can be repeated without end, and each round advances the guest by 2.53 Å along [0 0 1] on average.", "forms": {"A": {"energy, eV": 0.0, "form": "The guest lies off the sites, 1.3 Å from the nearest. Empty or shared site: W (1.3 Å from the guest). An atom of W lies off the sites, 2.19 Å from the guest."}}, "hops": [{"from": "A", "to": "A", "in which": "the guest moves 0.89 Å", "top, eV": 0.16}, {"from": "A", "to": "A", "in which": "the guest moves 2.54 Å", "top, eV": 0.22}]}, "run_times": ["r²SCAN relaxation of the perfect supercell, in our DFT code (128 atoms): 149 s on 16 vCPUs (AMD EPYC).", "r²SCAN single points at the full cutoff, on the fine mesh with a search for lower electronic states, and on the coarse mesh, in our DFT code (128 atoms): 1,585 s on 16 vCPUs (AMD EPYC).", "single points in PBEsol, RPBE, optB86b-vdW, in our DFT code (128 atoms): 244 s on 8 vCPUs (AMD EPYC).", "relaxations of a reference crystal or molecule in each functional, in our DFT code, 6 runs (1 to 8 atoms): 4 to 27 s each on 8 vCPUs (AMD EPYC, Intel Xeon).", "a search for forms and paths with the learned potential PET-OMat-S 1.0, which only proposes structures (129 atoms): 667 s on 8 vCPUs (Intel Xeon).", "a stretch of the search for the lowest path, which is many r²SCAN relaxations and elastic bands, in our DFT code, 8 runs (129 atoms): 2,900 to 4,487 s each on 16 vCPUs (AMD EPYC, Intel Xeon).", "a stretch of the search for the lowest path, which is many r²SCAN relaxations and elastic bands, in our DFT code (129 atoms): 221 s on one H100.", "r²SCAN single points at the full cutoff, on the fine mesh with a search for lower electronic states, and on the coarse mesh, in our DFT code, 3 runs (129 atoms): 41 to 48 s each on one H100.", "single points in PBEsol, RPBE, optB86b-vdW, in our DFT code (129 atoms): 22 s on one H100."]}